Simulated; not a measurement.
{"formula": "LaPTe", "space_group": "Pnma", "property": "spin–orbit splittings at the band edges", "method": {"name": "r²SCAN with spin–orbit coupling", "program": "dft", "known_error": "In our tests on 11 semiconductors with no atom heavier than tellurium, r²SCAN's split-off energies were typically 5% under the measured ones (in Carrier and Wei, arXiv:cond-mat/0403409), while its gaps are usually too narrow, and its spin splittings have had only one test against measurement (Sakano et al., arXiv:1205.3005)."}, "notes": ["The bands, and so the gap, were made self-consistent with spin–orbit coupling, with no atom moved.", "The crystal has an inversion, which with time reversal keeps every level twofold, so no band's spins are split.", "Coordinates of k are in the reciprocal axes of the conventional cell.", "The remaining notes are on the crystal's structure and ground state.", "Without spin–orbit coupling, a narrow gap in r²SCAN+rVV10 of a compound of Sb, Te, Hg or Tl can be too wide as well as too narrow."], "caution": "The crystal's structure or ground state is in some doubt; see the notes after the results.", "values": {"r²SCAN_gap_without_the_coupling_eV": 0.68, "r²SCAN_gap_with_the_coupling_eV": 0.61, "valence_top_at": "near k = (0, 0.21, 0)", "conduction_bottom_at": "zone-boundary point k = (0.5, 0, 0)", "valence_spin_splitting_meV": 0, "valence_spin_splitting_coefficient_α_eV_Å": 0, "conduction_spin_splitting_meV": 0, "conduction_spin_splitting_coefficient_α_eV_Å": 0}, "structure": {"cell": {"a": 6.116, "b": 5.981, "c": 18.394}, "sites": [["La", "4c", 0.0194, 0.25, 0.1192], ["La", "4c", 0.4775, 0.25, 0.863], ["P", "8d", 0.176, 0.0584, 0.5035], ["Te", "4c", 0.0183, 0.25, 0.3088], ["Te", "4c", 0.4807, 0.25, 0.6796]], "relaxed_in": "r²SCAN+rVV10", "starting_structure": "a calculated one from the Alexandria database"}, "ground_state": {"method": "r²SCAN+rVV10", "program": "dft", "energy_above_hull_meV_per_atom": 15, "magnetic_order": "none"}, "notes_on_the_results": {"notes": ["Without the coupling, neither edge is a threefold level that lies clear of the other bands, so no split-off energy is given.", "The remaining notes are on the crystal's structure and ground state.", "Learned potentials relaxed some other structures of this formula and put them higher, and DFT didn't calculate them, so one may still be lower."]}, "run_times": {"this_property": ["r²SCAN single point (24 atoms, 16 k-points): 17 s on 4 vCPUs (AMD EPYC).", "r²SCAN single point (24 atoms, 72 k-points): 17 s on 16 vCPUs (AMD EPYC).", "r²SCAN single point with band energies, 3 runs (24 atoms, 32 k-points): from 19 s (bands at 29 k-points) to 30 s (bands at 71 k-points) on 16 vCPUs (AMD EPYC), summing to 73 s.", "r²SCAN+SOC single point with band energies (24 atoms, 32 k-points, with a search for the band edges over many further k-points): 41 s on 16 vCPUs (AMD EPYC).", "Together these used 36 vCPU-minutes."]}}